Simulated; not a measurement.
{"material": "amorphous SiO₂", "defect": "P in place of O", "method": "These results are calculated by density functional theory, in the hybrid HSE06 unless a key names another functional. The film is modelled by 6 periodic cells, with no surface, which were chosen from 12 for a low energy, a wide gap and few dangling bonds. First the learned potential PET-MAD-S 1.6 quenched them from the melt at about 80 K/ps, with springs to keep hot anions from pairing. r²SCAN then aged each by keeping whichever of over 100 local disturbances lowered it, and r²SCAN+rVV10 relaxed it to zero stress. Plain r²SCAN then relaxed its atoms once more. Each site is a random O atom of a cell. The film only relaxes about the defect, and isn't melted or annealed with it, so an impurity that was there during growth may be bonded otherwise. Our plane-wave PAW DFT code relaxed each charge at fixed volume and spin, first in r²SCAN (500 eV) from distorted starts and from the neighbouring charges' structures, and then in HSE06 (450 eV) from the best of those, at the k-point (¼, ¼, ¼), with Γ too for the band edges. Spin–orbit coupling and zero-point motion are left out. Charged cells have Kumagai and Oba's correction, and vertical levels that of Gake et al., both in our own code, with the film's dielectric constants from perturbation theory in r²SCAN, at Γ in one to three of its cells.", "known_error": "In our tests, mostly on vacancies, H and main-group guests in oxides and nitrides, a site's thermodynamic level in HSE06 moved by 0.05 eV in VASP at the same structures (root mean square), by 0.2 in a cell four times as large, and by 0.2 with 60% more starts, which moved a mean of six sites by 0.1. Most hardly moved, and a few by 1 eV or more. Those starts moved HSE06's vertical levels by 0.4 eV, and formation energies in both HSE06 and r²SCAN by 0.2, apart from two sites in Si₃N₄. Where we compared them, HSE06's gaps of such cells lay from about 1.5 eV under measured ones (SiO₂ and AlN) to about 1 over (Nb₂O₅), so whether a level near an edge is in a real film's gap isn't settled.", "check_against_measurements": "In HSE06, eleven vertical levels in amorphous oxides were 0.9 eV from measured absorption, photoemission and detrapping energies (root mean square), which misses our bar of 0.6, though an absorption also has the attraction that these leave out. The error in a change was 1.2 eV, against 2.1 for predicting none. HSE06's thermodynamic levels in two silicate glasses failed against redox potentials in melts: under 80% of pairs were in order, and changes were worse than predicting none. A melt compensates each charge and these cells don't, and the errors follow the defect's charge, by about 1 eV for each unit.", "warnings": ["Some of these results are doubtful; see the notes after them."], "definitions": "A level is the Fermi level at which two relaxed charges are equal in energy, whatever barrier lies between them. A vertical level keeps the atoms of its first charge, and has no attraction between electron and hole. Each method's edges are its own highest filled and lowest empty levels of the same cell with nothing added. They can be tail states, and they and the film's own traps can lie on the miscoordinated atoms that a fast quench leaves. U is the level at which a charge gains an electron less that at which it loses one. It is given only at sites where every carrier is on or beside the defect, so its mean needn't be the difference of the mean levels. A carrier counts as spread if under about half of it lies in a sphere of 15 atoms' volume. So small a cell can't hold a shallow, hydrogen-like state. A state with no unpaired electron is spin-restricted. Each method has its own state of each charge, which is the lowest that it found, except that one with a spread carrier has to be 0.7 eV lower to count, and one with a carrier trapped elsewhere 0.5 eV. Charges that weren't tried can be lower, as the film itself can trap further carriers. A bond is any contact within 0.45 Å of the covalent radii's sum that no third atom bridges at over 80°. Formation energies have the Fermi level at the method's own valence edge, and exchange atoms with black P and O₂ molecules. They leave out what the glass itself gained, where undoing the defect shows a gain.", "charges_tried": ["+1", "0", "−1"], "sites": 6, "levels": [{"charges": "+1/0", "above_valence_edge_in_hse06_ev": {"mean": 2.63, "standard_deviation": 0.42, "sites": 6}, "below_conduction_edge_in_hse06_ev": {"mean": 4.86, "standard_deviation": 0.41, "sites": 6}, "above_valence_edge_by_site_in_hse06_ev": [2.85, 3.03, 1.99, 2.93, 2.75, 2.22], "above_valence_edge_in_r2scan_ev": {"mean": 1.66, "standard_deviation": 0.41, "sites": 6}}, {"charges": "0/−1", "above_valence_edge_in_hse06_ev": {"mean": 4.89, "standard_deviation": 0.11, "sites": 6}, "below_conduction_edge_in_hse06_ev": {"mean": 2.61, "standard_deviation": 0.1, "sites": 6}, "above_valence_edge_by_site_in_hse06_ev": [4.89, 4.94, 4.86, 4.92, 4.7, 5.03], "above_valence_edge_in_r2scan_ev": {"mean": 4.02, "standard_deviation": 0.11, "sites": 6}}], "vertical_levels": [{"from_charge": "+1", "to_charge": "0", "above_valence_edge_in_hse06_ev": {"mean": 5.47, "standard_deviation": 0.51, "sites": 6}, "below_conduction_edge_in_hse06_ev": {"mean": 2.03, "standard_deviation": 0.51, "sites": 6}, "above_valence_edge_by_site_in_hse06_ev": [5.63, 5.98, 5.7, 5.21, 5.72, 4.55]}, {"from_charge": "0", "to_charge": "+1", "above_valence_edge_in_hse06_ev": {"mean": 0.93, "standard_deviation": 0.28, "sites": 6}, "below_conduction_edge_in_hse06_ev": {"mean": 6.56, "standard_deviation": 0.27, "sites": 6}, "above_valence_edge_by_site_in_hse06_ev": [1.01, 1.14, 0.41, 1.08, 0.84, 1.12]}, {"from_charge": "0", "to_charge": "−1", "above_valence_edge_in_hse06_ev": {"mean": 5.95, "standard_deviation": 0.13, "sites": 6}, "below_conduction_edge_in_hse06_ev": {"mean": 1.54, "standard_deviation": 0.12, "sites": 6}, "above_valence_edge_by_site_in_hse06_ev": [5.95, 6.12, 5.82, 5.98, 5.79, 6.06]}, {"from_charge": "−1", "to_charge": "0", "above_valence_edge_in_hse06_ev": {"mean": 3.81, "standard_deviation": 0.17, "sites": 6}, "below_conduction_edge_in_hse06_ev": {"mean": 3.68, "standard_deviation": 0.16, "sites": 6}, "above_valence_edge_by_site_in_hse06_ev": [3.85, 3.78, 3.89, 3.85, 3.49, 4.01]}], "u_by_charge_in_hse06_ev": {"0": {"mean": 2.26, "standard_deviation": 0.45, "sites": 6}}, "states_in_hse06": [{"charge": "+1", "sites_by_where_its_carriers_lie": {"on or beside the defect": 6}, "sites_where_it_is_the_lowest_of_the_charges_tried_somewhere_in_the_gap": 6, "sites_by_unpaired_electrons": {"0": 6}, "sites_with_a_new_bond_between_anions": {"O–P": 5}, "bonds_of_the_added_P": {"Si": {"mean_number": 2.0, "mean_length_angstrom": 2.24}, "O": {"mean_number": 1.0, "mean_length_angstrom": 1.87}}, "formation_energy_in_r2scan_ev": {"mean": 5.04, "standard_deviation": 0.4, "sites": 6}}, {"charge": "0", "sites_by_where_its_carriers_lie": {"on or beside the defect": 6}, "sites_where_it_is_the_lowest_of_the_charges_tried_somewhere_in_the_gap": 6, "sites_by_unpaired_electrons": {"1": 6}, "sites_by_element_with_most_spin": {"P": 6}, "spin_on_the_added_P_where_the_state_has_unpaired_electrons": {"mean": 0.79, "standard_deviation": 0.03, "sites": 6}, "bonds_of_the_added_P": {"Si": {"mean_number": 2.0, "mean_length_angstrom": 2.18}}, "formation_energy_in_r2scan_ev": {"mean": 6.7, "standard_deviation": 0.47, "sites": 6}}, {"charge": "−1", "sites_where_it_is_the_lowest_of_the_charges_tried_somewhere_in_the_gap": 6, "sites_by_unpaired_electrons": {"0": 6}, "bonds_of_the_added_P": {"Si": {"mean_number": 2.0, "mean_length_angstrom": 2.11}}, "formation_energy_in_r2scan_ev": {"mean": 10.72, "standard_deviation": 0.46, "sites": 6}}], "film": {"cells": 6, "atoms_in_a_cell": {"O": 72, "Si": 36}, "atoms_of_all_its_cells_by_number_of_bonds_in_r2scan": {"O": {"2": 432}, "Si": {"4": 216}}, "density_in_r2scan_rvv10_g_per_cm3": 2.26, "static_dielectric_constant_in_r2scan": 3.8, "electronic_dielectric_constant_in_r2scan": 2.14, "gap_in_hse06_ev": 7.49, "gap_in_r2scan_ev": 6.37, "cells_found_to_trap_one_hole_stably_with_nothing_added_in_hse06": "2 of 6", "cells_found_to_trap_one_electron_stably_with_nothing_added_in_hse06": "1 of 6"}, "notes_on_the_results": {"warnings": ["HSE06 often shares a hole between two O in silica, as at five of our six sites of Al there, where spin resonance finds it on one."]}, "run_times": ["a batch of r²SCAN relaxations in our DFT code, 70 runs (108 atoms): 15 to 632 s each on 16 vCPUs (AMD EPYC, Intel Xeon).", "a batch of r²SCAN single points in our DFT code, 6 runs (108 atoms): 9 to 12 s each on 16 vCPUs (AMD EPYC).", "a batch of HSE06 relaxations in our DFT code, 31 runs (2 to 108 atoms): 22 to 551 s each on 16 vCPUs (AMD EPYC).", "a batch of HSE06 single points in our DFT code, 12 runs (108 atoms): 28 to 707 s each on 16 vCPUs (AMD EPYC)."]}